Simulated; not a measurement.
{"formula": "Sc2NiSn", "space_group": "P2_1/m", "property": "Mössbauer parameters", "of": {"nucleus": "119Sn"}, "method": {"name": "r²SCAN", "program": "dft", "known_error": "In our tests its isomer shifts missed 27 measured ones by 0.12 mm/s on average, and its splittings were typically a quarter off, and too large for tin(II)."}, "notes": ["The parameters are for atoms at rest. Velocities are for the γ ray of 23.87 keV. The splitting has the sign of eQVzz, for the excited level's tabulated quadrupole moment Q of −132 mb (Stone, IAEA, INDC(NDS)-0833, 2021).", "The isomer shift is against CaSnO₃ or SnO₂, from the density at the nucleus by a straight line that is fitted to the measured shifts of 27 sites. How well it ranks similar crystals hasn't been tested.", "Spin–orbit coupling is left out, which can move the gradients at and beside Sn. In our tests it moved some heavy elements' by next to nothing, and Bi's in Bi₂Se₃ by over half."], "structure": {"cell": {"a": 5.678, "b": 4.315, "c": 6.958, "beta": 113.27}, "sites": [["Sc", "2e", 0.1554, 0.25, 0.4316], ["Sc", "2e", 0.256, 0.25, 0.9203], ["Ni", "2e", 0.6387, 0.25, 0.3166], ["Sn", "2e", 0.6798, 0.25, 0.7643]], "relaxed_in": "r²SCAN", "starting_structure": "a guess, made by putting other elements into a known structure and scaling its cell"}, "values": {"sites": {"Sn": {"isomer_shift_mm_per_s": 1.75, "quadrupole_splitting_mm_per_s": -0.84, "Vzz_1e21_V_per_m2": 10.1, "asymmetry": 0.08, "Vzz_axis": "along c (towards a neighbouring Ni)"}}}, "ground_state": {"method": "r²SCAN", "program": "dft", "energy_above_hull_meV_per_atom": 66, "magnetic_order": "none"}, "notes_on_the_results": {"notes": ["By Löwdin's projections, Sn's valence shell holds 1.45 s and 3.54 p electrons, of which the p orbital along the axis of Vzz holds 1.13 electrons, and the two across it 1.20 each on average. These counts move charge from anions to cations, so they compare only between sites with like neighbours, and to about 0.03 electron. In our tests an imbalance of under 0.2 electron followed the gradient poorly. In a few test crystals an s electron was worth about +3.6 mm/s of shift, and a p electron −0.4."]}, "run_times": {"this_property": ["r²SCAN single point with electric field gradients, 2 runs (8 atoms): 28 s (1,188 k-points) and 41 s (2,592 k-points) on 16 vCPUs (AMD EPYC).", "r²SCAN single point (8 atoms, 560 k-points): 14 s on 16 vCPUs (AMD EPYC).", "Together these used 22 vCPU-minutes."]}}